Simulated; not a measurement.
{"formula": "Nb6WMo5", "space_group": "Immm", "property": "orbital make-up of the electronic states", "method": {"name": "r²SCAN, with Löwdin's projections of the states", "program": "our DFT code", "known_error": "In our tests on 61 crystals, our DFT code and VASP agreed within 0.05 eV on a centre and 1 point on a share nine times in ten, but another choice of orbitals often changes a share by 10 to 60% of itself, and typically moves a centre by 0.1 eV, or by 0.3 for an early metal's d and 0.7 for a metal's p."}, "notes": ["Our DFT code projects the states on free atoms' orbitals, made orthogonal by Löwdin's method, and our own script averages over energy, so counts and shares are approximate.", "A shell's centre is the mean energy of the middle 80% of its filled states, over all its element's atoms, and its marks are the means around their 10% and 90% points. Its count includes its share of the bonds, so a formally empty shell has one too.", "Energies are from the Fermi level, and states are counted down to −17 eV. A shell may have gaps between its marks, so its centre is a mean and needn't be a level. Weight in a distant band can pull a mark far out, and the centre too.", "Densities of states are of both spins, and are converged to about 5%, except beside narrow peaks and in dips. Those at the Fermi level are averaged over about 0.1 eV, so beside a steep edge they take in its tail.", "The rest of the states lies in shells that aren't named, such as most elements' outer s, or in no orbital, as between the atoms. Most metals' empty p shells aren't projected on, so their neighbours' counts and shares take in part of that weight.", "These states are calculated without spin–orbit coupling, which would split W 5d."], "structure": {"cell": {"a": 4.555, "b": 6.439, "c": 13.663}, "sites": [["Nb", "4g", 0, 0.2508, 0], ["Nb", "8l", 0, 0.2496, 0.333], ["W", "2b", 0, 0.5, 0.5], ["Mo", "2c", 0.5, 0.5, 0], ["Mo", "4i", 0, 0, 0.166], ["Mo", "4j", 0.5, 0, 0.3331]], "relaxed_in": "r²SCAN", "starting_structure": "a calculated one from the Alexandria database"}, "values": {"filled_shells": {"Nb 4d": {"electrons_per_atom": 4.2, "centre_eV": -2.11, "lower_mark_eV": -3.8, "upper_mark_eV": -0.6}, "W 5d": {"electrons_per_atom": 4.9, "centre_eV": -2.04, "lower_mark_eV": -3.8, "upper_mark_eV": -0.5}, "Mo 4d": {"electrons_per_atom": 5.2, "centre_eV": -2.0, "lower_mark_eV": -3.7, "upper_mark_eV": -0.5}}, "states_at_the_fermi_level_per_eV_per_atom": 0.56, "mean_states_per_eV_per_atom_in_ranges_from_the_fermi_level": {"−1.5 to 0 eV": 1.24, "−0.3 to 0 eV": 0.69, "0 to 0.3 eV": 0.52, "0 to 1.5 eV": 0.47}, "shares_at_the_fermi_level_percent": {"Mo 4d": 39, "Nb 4d": 33, "W 5d": 8, "the rest": 20}, "states_at_the_fermi_level_per_eV_per_atom_of_its_element": {"Nb 4d": 0.37, "W 5d": 0.52, "Mo 4d": 0.53}}, "ground_state": {"method": "r²SCAN", "program": "our DFT code", "energy_above_hull_meV_per_atom": 7, "magnetic_order": "none"}, "notes_on_the_results": {"notes": ["Within 1.5 eV of the Fermi level the density of states, per eV and atom and averaged over about 0.1 eV, is highest (1.85) at −0.75 eV. It stays above half of that from −2.43 to −0.28 eV, which reaches beyond those 1.5 eV. Within 1.5 eV of the Fermi level it is lowest (0.33) at +1.20 eV."]}, "run_times": {"this_property": ["Our DFT code, r²SCAN single point with density of states (12 atoms, 8×8×8 k-mesh, 15×15×15 k-mesh for the density of states): 62 s on 16 vCPUs (AMD EPYC)."]}}